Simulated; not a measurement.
{"formula": "SrLaIr2Ge4", "space_group": "Amm2", "property": "plasma frequency and Fermi velocity", "method": {"name": "r²SCAN", "program": "The DFT code and BoltzTraP2 26.3.1", "known_error": "In our tests on 28 metals, its plasma frequencies missed the measured ones by 13% in the median and were mostly too high, most of all in the magnets Fe and FeSn, at 1.7 and 2.6 times the measured."}, "notes": ["BoltzTraP2 interpolated the bands from 216 irreducible k-points. The sums over the Fermi surface are at 300 K, without spin–orbit coupling. The plasma frequency is Drude's, unscreened. All electrons are taken to have one mean free path λ, which isn't calculated. Correlations that make electrons heavier are left out."], "values": {"plasma_frequency_eV": 4.27, "rms_fermi_velocity_1e5_m_per_s": 5.72, "resistivity_times_mean_free_path_1e-16_ohm_m2": 16.3, "lowest_plasma_frequency_eV": 2.37, "highest_plasma_frequency_eV": 5.27, "resistivity_times_mean_free_path_along_best_axis_1e-16_ohm_m2": 10.9, "resistivity_times_mean_free_path_along_worst_axis_1e-16_ohm_m2": 42.6}, "structure": {"cell": {"a": 4.359, "b": 4.468, "c": 17.302}, "sites": [["Sr", "2a", 0, 0, 0], ["La", "2b", 0.5, 0, 0.2152], ["Ir", "2a", 0, 0, 0.7866], ["Ir", "2b", 0.5, 0, 0.4247], ["Ge", "2a", 0, 0, 0.3546], ["Ge", "2a", 0, 0, 0.6481], ["Ge", "2b", 0.5, 0, 0.5654], ["Ge", "2b", 0.5, 0, 0.8563]], "relaxed_in": "r²SCAN", "starting_structure": "a calculated one from the Open Quantum Materials Database"}, "ground_state": {"method": "r²SCAN", "program": "dft", "energy_above_hull_meV_per_atom": 11, "magnetic_order": "none"}, "notes_on_the_results": {"notes": ["The plasma frequency is 5.27 eV along a, 4.62 along b and 2.37 along c, with a root mean square of 4.27. On their own k-mesh, these sums have 0.45 states per eV and atom at the Fermi level.", "The resistivity times λ is 10.9 × 10⁻¹⁶ Ω m² along a, 14.5 along b and 42.6 along c, with a harmonic mean of 16.3."]}, "run_times": {"this_property": ["r²SCAN single point with band energies (8 atoms, 270 k-points, bands at 88 k-points): 31 s on 4 vCPUs (AMD EPYC).", "r²SCAN single point with band energies, 2 runs (8 atoms, 270 k-points): 13 s (bands at 216 k-points) and 24 s (bands at 320 k-points) on 16 vCPUs (AMD EPYC).", "BoltzTraP2, band interpolation and Boltzmann transport, 2 runs (8 atoms, 6 bands): 4 s (88 irreducible k-points) and 5 s (216 irreducible k-points) on 4 vCPUs (AMD EPYC).", "Together these used 13 vCPU-minutes."]}}